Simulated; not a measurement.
{"formula": "MgZn2Cr3O8", "space_group": "R-3m", "property": "magnetic moments under pressure", "method": {"name": "r²SCAN+U (U = 1 eV on Cr), from cells of slightly less and more volume with the shape and atoms relaxed, at 0 K", "program": "dft", "known_error": "In our tests of r²SCAN on three strongly magnetic metals, the net moment's fall with pressure was within 12% of the measured one in two of them, but three times too small in YFe₂, and in 29 crystals whose d ln m/d ln V was 1 or more, another meta-GGA found no magnetic order in half, and typically differed by a factor of two in the rest."}, "notes": ["The remaining notes are on the crystal's structure and ground state.", "r²SCAN+U can choose the wrong magnetic order, or give one to a crystal that really has none."], "caution": "The crystal's structure or ground state is in some doubt; see the notes after the results.", "values": {"log_moment_slope_with_log_volume": 0.27, "hydrostatic_bulk_modulus_GPa": 189}, "structure": {"cell": {"a": 5.89, "c": 14.355}, "sites": [["Mg", "3a", 0, 0, 0], ["Zn", "6c", 0, 0, 0.3793], ["Cr", "9d", 0.5, 0, 0.5], ["O", "6c", 0, 0, 0.2403], ["O", "18h", 0.1531, 0.8469, 0.0922]], "relaxed_in": "r²SCAN+U (U = 1 eV on Cr)", "starting_structure": "a guess, made by putting other elements into another crystal's structure, and relaxing or resizing it with learned potentials"}, "ground_state": {"method": "r²SCAN+U", "program": "dft", "energy_above_hull_meV_per_atom": 9, "magnetic_order": "ferromagnetic"}, "notes_on_the_results": {"notes": ["With 2% less and more volume (steps of 0.02 in ln V), and the shape and atoms relaxed, in the same magnetic order, the pressure changes by +3.96 and −3.62 GPa, which is a bulk modulus of 189 GPa. Each 1% of volume changes a by 0.31% and c by 0.38%.", "The integral of the spin density's size, which is 0.61 μB per atom, changes by −0.51% when squeezed and by +0.56% when stretched, so d ln m/d ln V is 0.27. The net moment doesn't change.", "The remaining notes are on the crystal's structure and ground state.", "The crystal comes out as a metal with its U, which suits insulators: a U favours moments, and an order of charges or orbitals that would open a gap can be missed."]}, "run_times": {"this_property": ["r²SCAN+U relaxation in a fixed cell, 5 runs (14 atoms, 676 k-points, spin-polarised): from 20 s (2 steps) to 4.4 min (4 steps) on 16 vCPUs (Intel Xeon), summing to 6.5 min."]}}